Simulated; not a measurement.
{"formula": "Lu2SnAt2", "space_group": "R-3m", "property": "band gap", "method": {"name": "HSE06, without phonons or spin–orbit coupling, but for the values that name the coupling", "program": "dft", "known_error": "In our tests on 27 semiconductors to which it gave under 1 eV, HSE06 missed the measured gap by 0.2 eV on average."}, "notes": ["The change that spin–orbit coupling makes to the gap is from HSE06 made self-consistent with it.", "In our tests on 16 gaps under 4 eV, HSE06 with the coupling was 0.2 eV narrower than measured on average, and it can be 1 eV narrower in an ionic crystal.", "Coordinates of k are in the reciprocal axes of the conventional cell.", "The remaining notes are on the crystal's structure and ground state.", "Nearly all the compounds of At from which the hull is built are copies of like elements' compounds, so a missing competing phase is likelier than usual.", "Spin–orbit coupling, left out unless a result names it, is strong in At. In our r²SCAN tests it raised four astatides' formation energies by 0.2 eV per At atom, lowered KAtF₄'s by as much, and narrowed the astatides' gaps by up to 0.9 eV."], "caution": "Some of these results are doubtful; see the notes after them.", "values": {"band_gap_eV": 0.36, "gap_type": "indirect", "valence_top_at": "Γ", "conduction_bottom_at": "zone-boundary point k = (0.5, 0, 0.5)", "least_direct_gap_eV": 1.07, "least_direct_gap_at": "zone-boundary point k = (0.5, 0, 0.5)", "band_gap_with_spin_orbit_eV": 0.0}, "structure": {"cell": {"a": 4.329, "c": 32.14}, "sites": [["Lu", "6c", 0, 0, 0.3832], ["Sn", "3a", 0, 0, 0], ["At", "6c", 0, 0, 0.2208]], "relaxed_in": "r²SCAN+rVV10", "starting_structure": "a guess, made by putting other elements into a structure that a learned potential had relaxed, and scaling its cell"}, "ground_state": {"method": "r²SCAN+rVV10", "program": "dft", "energy_above_hull_meV_per_atom": 16, "band_gap_eV": 0.19, "band_gap_with_spin_orbit_eV": 0.0, "magnetic_order": "none"}, "notes_on_the_results": {"notes": ["With the coupling, any gap is under 0.05 eV.", "The remaining notes are on the crystal's structure and ground state.", "Spin–orbit coupling takes the ground state's density of states at the Fermi level from 0.00 to 0.08 per eV per atom."]}, "run_times": {"this_property": ["HSE06 single point with band energies (5 atoms, 100 k-points, bands at 2 k-points): 54 s on 16 vCPUs (Intel Xeon).", "HSE06+SOC single point with band energies (5 atoms, 100 k-points, bands at 1 k-point): 73 min on 32 vCPUs (Intel Xeon).", "Together these used 39 vCPU-hours."]}}